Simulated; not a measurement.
{"formula": "WOCl4", "space_group": "I4", "property": "band gap under pressure", "method": {"name": "r²SCAN+rVV10, from cells of slightly less and more volume with the shape and atoms relaxed, at 0 K", "program": "dft", "known_error": "In our tests of r²SCAN on nine mostly stiff crystals without moments, the gap's dE/d ln V was on average 1.0 eV from the measured one and its dE/dP 7 meV per GPa, though a soft crystal's error per GPa can be many times that."}, "notes": ["Its molecules, chains or layers are only weakly bound to one another, so the modulus, and any slope per GPa, is rough.", "The slopes leave out spin–orbit coupling, which can change them.", "The remaining notes are on the crystal's structure and ground state.", "The gap of a halide in r²SCAN+rVV10 is typically 25 to 35% too narrow, by our tests."], "caution": "Some of these results are doubtful; see the notes after them.", "values": {"gap_slope_with_pressure_meV_per_GPa": -14.3, "gap_slope_with_log_volume_eV": 0.2, "least_direct_gap_slope_with_log_volume_eV": 1.41, "hydrostatic_bulk_modulus_GPa": 13.7}, "structure": {"cell": {"a": 8.429, "c": 3.901}, "sites": [["W", "2a", 0, 0, 0], ["O", "2a", 0, 0, 0.4438], ["Cl", "8c", 0.0705, 0.7396, 0.9256]], "relaxed_in": "r²SCAN+rVV10", "starting_structure": "a measured one from the Crystallography Open Database"}, "ground_state": {"method": "r²SCAN+rVV10", "program": "dft", "energy_above_hull_meV_per_atom": 0, "band_gap_eV": 2.12, "band_gap_with_spin_orbit_eV": 2.07, "magnetic_order": "none"}, "notes_on_the_results": {"notes": ["With 2% less and more volume (steps of 0.02 in ln V), and the shape and atoms relaxed, the pressure changes by +0.30 and −0.25 GPa, which is a bulk modulus of 13.7 GPa. Each 1% of volume changes a by 0.46% and c by 0.09%.", "The r²SCAN+rVV10 gap changes by −4 meV when squeezed and by +4 meV when stretched, so dE/d ln V is 0.20 eV and dE/dP is −14.3 meV per GPa.", "The least direct gap changes by −28 meV when squeezed and by +29 meV when stretched, so its dE/d ln V is 1.41 eV and its dE/dP is −103.6 meV per GPa.", "A slope of under 1 eV in the volume is within the method's error, so even its sign is unsure.", "The remaining notes are on the crystal's structure and ground state.", "Learned potentials relaxed some other structures of this formula and put them higher, and DFT didn't calculate them, so one may still be lower."]}, "run_times": {"this_property": ["r²SCAN+rVV10 relaxation in a fixed cell, 5 runs (6 atoms, 320 k-points): from 9 s (1 step) to 14 s (6 steps) on 16 vCPUs (AMD EPYC), summing to 52 s.", "r²SCAN+rVV10 single point with band energies, 3 runs (6 atoms, 81 k-points, bands at 39 k-points): 8 to 16 s each on 4 vCPUs (AMD EPYC), summing to 34 s.", "Together these used 16 vCPU-minutes."]}}